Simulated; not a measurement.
{"formula": "ZrVAt6", "space_group": "P-31m", "property": "refractive index and optical absorption", "method": {"name": "r²SCAN+rVV10 by independent particles, moved to HSE06's gap, without excitons, local fields, phonons or spin–orbit coupling", "program": "dft", "known_error": "In our test on PbTe, whose gap spin–orbit coupling nearly closes, this method falsely made it a solar cell of 28% efficiency."}, "notes": ["Spin–orbit coupling, which is left out, may change the gap and this spectrum.", "HSE06 can hold up moments and open a false gap in a compound that is really a metal, as many with one d electron or a mixed valence are.", "The onsets share the error of HSE06's gap. In our tests on 44 magnetic insulators of 3d metals, HSE06 missed the measured gap, mostly an edge of absorption, by 0.7 eV on average, and was usually too wide.", "The remaining notes are on the crystal's structure and ground state.", "Nearly all the compounds of At from which the hull is built are copies of like elements' compounds, so a missing competing phase is likelier than usual.", "Spin–orbit coupling, left out unless a result names it, is strong in At. In our r²SCAN tests it raised four astatides' formation energies by 0.2 eV per At atom, lowered KAtF₄'s by as much, and narrowed the astatides' gaps by up to 0.9 eV.", "The ground state's band edges weren't searched for again with spin–orbit coupling, so its gap with that may be too wide. The ground state's two gaps alone don't show whether spin–orbit coupling has inverted the bands.", "Without a U, the gap in r²SCAN+rVV10 of a compound with moments on an open d shell can be several times too narrow.", "With spin–orbit coupling a gap in r²SCAN+rVV10 is usually too narrow, unless the bands are inverted, so it needn't be nearer the real one than the gap without.", "r²SCAN+rVV10 can choose the wrong magnetic order, or give one to a crystal that really has none."], "caution": "Some of these results are doubtful; see the notes after them.", "values": {"refractive_index_at_long_wavelengths": 2.53, "electronic_permittivity": 6.43, "refractive_index_at_589_nm": 3.54, "refractive_index_at_589_nm_by_polarisation": {"across c": 2.73, "along c": 5.16}, "birefringence_at_long_wavelengths": 0.328, "birefringence_at_589_nm": 2.429, "abbe_number": null, "onset_of_direct_absorption_at_1_per_μm_eV": 2.06, "onset_above_band_gap_eV": 0.16, "onset_of_direct_absorption_at_10_per_μm_eV": 2.12, "direct_absorption_at_589_nm_per_μm": 7.6, "efficiency_of_an_ideal_solar_cell_0.5_μm_thick_by_direct_absorption_percent": 20.0}, "structure": {"cell": {"a": 7.364, "c": 6.828}, "sites": [["Zr", "1a", 0, 0, 0], ["V", "1b", 0, 0, 0.5], ["At", "6k", 0.325, 0, 0.2548]], "relaxed_in": "r²SCAN+rVV10", "starting_structure": "a guess, made by putting other elements into another crystal's structure, with its cell estimated from like compounds, by learned potentials and a fit to DFT's volumes"}, "ground_state": {"method": "r²SCAN+rVV10", "program": "dft", "energy_above_hull_meV_per_atom": 0, "magnetic_order": "antiferromagnetic"}, "notes_on_the_results": {"notes": ["Spin–orbit coupling takes much of r²SCAN+rVV10's gap, so this spectrum, which lacks it, may be far from the real one.", "Every transition is moved up by 0.83 eV, which makes the least direct gap 2.01 eV, as in HSE06. The band gap in HSE06 is 1.90 eV, and without phonons nothing is absorbed between the two.", "The transition across r²SCAN+rVV10's least direct gap is weak: its Kane energy 2|p|²/m is 0.10 eV, as a mean over polarisations (0.15 across c and 0.00 along c). That is summed over the 2 transitions within about 0.03 eV of the lowest. The first transition at that point whose mean Kane energy is 1 eV or more lies 1.01 eV higher.", "The polarisations' onsets lie close together: their spread, from where one reaches 1 per μm to where all do, is 0.01 eV.", "Up to 9 eV, the mean ε₂, smoothed by 0.1 eV, has 6 peaks, of which the lowest in energy and the most prominent are 4.5 at 2.2 eV, 5.4 at 3.4 eV, 5.4 at 4.2 eV and 5.8 at 6.3 eV.", "Light of 589 nm lies above the direct gap, so the index there is the real part of a complex one, which we haven't tested and which can change fast with the wavelength. The mean index doesn't rise from 656 nm to 486, where it is 2.92 and 2.50, so it has no Abbe number.", "The mean indices, the absorption, its onsets and the efficiency are from n and k averaged over the three principal polarisations, whose permittivities are the eigenvalues of the complex tensor. The electronic permittivity is the mean of those eigenvalues in the static limit, and so needn't be the mean index squared. At 589 nm the three polarisations have indices of 2.73, 2.73 and 5.16, and coefficients 4πk/λ of 1.9, 1.9 and 19 per μm. Where the polarisations differ much, a real film or powder can be far from their mean, depending on its grains' size and orientation.", "Sunlight (AM1.5G) offers 17.0 mA/cm² above the band gap of 1.90 eV, of which a film 500 nm thick on a mirror, with no reflection at its front, absorbs 13.6 by direct transitions. With only the radiative loss of a perfect absorber with that gap, a film's efficiency would be 20.0%.", "In a magnet one shift for all transitions is crude, and those within an ion's own shell, which colour many such crystals, are missing. Local fields would lower the index and the absorption most for light polarised perpendicular to its chains. With At, spin–orbit coupling could lower the edge by anything from almost nothing to about 1.2 eV, and no value from this spectrum is corrected for that. If p, d or f levels of At form a band edge, spin–orbit coupling mixes them, which can brighten a weak or forbidden transition, though not one that parity forbids."]}, "run_times": {"this_property": ["HSE06 single point with band energies (16 atoms, 12 k-points, bands at 3 k-points, spin-polarised): 2.3 min on 32 vCPUs (Intel Xeon).", "r²SCAN+rVV10 single point with independent-particle optics, 2 runs (16 atoms, 75 k-points, spin-polarised): 22 s (1 k-point for the optics, 49 empty bands) and 52 min (127 empty bands, k·p interpolation between the k-points) on 16 vCPUs.", "Together these used 15 vCPU-hours."]}}